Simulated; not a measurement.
{"property": "XPS core-level shifts at a defect", "host": "wurtzite AlN", "formula": "AlN", "space_group": "P6_3mc", "defect": "C on a site of N next to Ge on a site of Al", "symbol": "C_N–Ge_Al(-2)", "charge": -2, "series": ["Core-level shifts of C in wurtzite AlN", "Core-level shifts of Ge in wurtzite AlN", "Core-level shifts of the host's atoms around a guest on a site of N next to Ge on a site of Al in wurtzite AlN"], "method": "Every value is calculated by DFT, and not measured, in the plane-wave PAW program VASP 6.6.1. The cell has 160 sites, on a lattice from r²SCAN in our DFT code, with one mean-value k-point, a cutoff of 410 eV, a finer grid for the density than usual and the PAW files Al_GW, C, Ge_d_GW and N. The start is the lowest state of this charge in an earlier search of many sites, shapes and spins, in r²SCAN and HSE06. Its relaxation is in the meta-GGA r²SCAN, as a closed shell. That state's bonds, charges and core levels are used to choose at most three atoms, within 5.5 Å of the defect. On that structure, r²SCAN, the screened hybrid HSE06 and the GGA PBEsol give each one's binding energy as the difference of two total energies (ΔSCF), without and with a whole core hole. Its electron leaves the cell, the valence electrons relax, and the atoms and the other core electrons are held. The hole has no spin, and there is no spin–orbit coupling. Such an energy holds a constant of the PAW file, so only its shift is given, from a reference in the same supercell. Our own code aligns each cell with the perfect one by its far atoms' core levels, and takes out the potential of a charged defect's images, as Kumagai and Oba's point charges (Phys. Rev. B 89, 195205) in the crystal's calculated static permittivity. Bader charges are from critic2, with the smooth valence density summed in the whole density's basins, so they can differ from all-electron ones. The warm-ups start from neutral atoms' density, which in a charged cell draws a harmless warning from VASP's mixer (BRMIX).", "definitions": "A positive shift is to a higher binding energy. It's that between two peaks of one sample, with one Fermi level, in the limit of few defects. A defect that moves the Fermi level also moves all the peaks together, which isn't counted. A charged defect's own potential is counted, with no screening by free carriers or by a nearby defect of the other sign. The initial-state part is from the Kohn–Sham core level in the ground state, and the screening part is the rest, which is negative where the electrons screen the hole better than at the reference. The final state is the one that an SCF with a closed shell reached, and there are no satellites, widths or intensities. Few atoms lie beside a dilute defect, so a shift doesn't show that its peak could be seen. A small v is a vacancy.", "lab_check": "This method missed its lab check, whose mark was a mean miss of 25%. On 36 shifts of a host's atom with one or two known bonds changed, r²SCAN's mean miss was 0.63 eV, or 56% of the measured shifts' mean size (59% in HSE06 and 52% in PBEsol). Of the 34 that were measured at 0.3 eV or more, it gave 33 the right sign and 1 almost no shift, but it gave the smaller shift of Si–H in silicon the wrong sign. All are lines of O, C, Si, Ge or As, so no metal's line was checked, and none was measured at a lone defect in a bulk crystal. They are of the same bond at a surface, at an interface or in a film, where its strain, screening and charge differ. Our shift was too large in 13 of the 14 where our defect was charged (mostly O–H), and too small in 15 of the 22 where it was neutral. On 6 shifts between two forms of a guest, mostly in heavily doped or implanted samples, r²SCAN's mean miss was 2.55 eV (89%), with every sign right. Most of that miss is from two shifts in SiO₂ between forms of opposite charge, which it made about 2.5 times too large.", "known_error": "In our tests in r²SCAN, a cell about twice as large moved 35 shifts at 16 charged defects by a mean 0.02 eV (1.5% of their mean size) and at most 0.08, and 12 shifts at 6 neutral ones by a mean 0.04 eV (6%) and at most 0.15, at a deep defect in silicon. A cutoff of 600 eV with harder PAW files for the light elements moved 20 shifts by a mean 0.01 eV (0.7%). Like atoms' core levels in the perfect cells differ by up to 0.04 eV, and mostly by under 0.01, so a shift of under 0.1 eV means little. Searching 61 defects again, with three times the random moves, found a lower state at 7 of their 183 stable charges (4%).", "notes": ["In our tests on a few gas molecules, the frozen core of this PAW file for Al put two Al 2p shifts a mean 0.15 eV (12%) off all-electron ΔSCF's in PySCF."], "lines": [{"line": "C 1s", "atom": "C1", "which": "the defect's own C", "neighbours_in_r²SCAN": "3 Al at 1.92 to 1.93 Å and 1 Ge at 1.96 Å", "Bader_charge_in_r²SCAN_e": -2.56, "against": "the line of C_N(-1) in the same crystal", "shift_eV": {"r²SCAN": 0.31, "HSE06": 0.32, "PBEsol": 0.27}, "agreement_between_methods": "The three methods agree on the sign. They span 0.05 eV, or 17% of their mean size.", "parts_in_r²SCAN_eV": {"initial_state": 0.54, "screening": -0.23}, "alignment_and_images_included_in_r²SCAN_eV": -0.37, "reference_sites_in_r²SCAN": [{"neighbours": "4 Al at 1.89 to 1.91 Å", "Bader_charge_e": -2.97}]}, {"line": "Ge 2p", "atom": "Ge2", "which": "the defect's own Ge", "neighbours_in_r²SCAN": "1 C at 1.96 Å and 2 N at 2.06 Å", "Bader_charge_in_r²SCAN_e": 0.81, "against": "the line of Ge_Al(+1) in the same crystal", "shift_eV": {"r²SCAN": -3.78, "HSE06": -3.76, "PBEsol": -3.58}, "agreement_between_methods": "The three methods agree on the sign. They span 0.20 eV, or 5% of their mean size.", "parts_in_r²SCAN_eV": {"initial_state": -3.39, "screening": -0.39}, "alignment_and_images_included_in_r²SCAN_eV": -1.19, "reference_sites_in_r²SCAN": [{"neighbours": "4 N at 1.87 to 1.88 Å", "Bader_charge_e": 2.03}]}, {"line": "Al 2p", "atom": "Al4", "which": "the Al whose bonds the defect changes most, or one of several such, which is on or near a site of its own, 1.9 Å from the nearest part of the defect", "neighbours_in_r²SCAN": "3 N at 1.91 to 1.92 Å and 1 C at 1.92 Å", "Bader_charge_in_r²SCAN_e": 2.38, "against": "the line of Al in the perfect crystal", "shift_eV": {"r²SCAN": -1.4, "HSE06": -1.39, "PBEsol": -1.34}, "agreement_between_methods": "The three methods agree on the sign. They span 0.06 eV, or 4% of their mean size.", "parts_in_r²SCAN_eV": {"initial_state": -1.24, "screening": -0.16}, "alignment_and_images_included_in_r²SCAN_eV": -0.75, "reference_sites_in_r²SCAN": [{"neighbours": "4 N at 1.89 to 1.90 Å", "Bader_charge_e": 2.41}]}], "structure_in_r²SCAN": {"shape": "One C lies on a 4-fold site of N, with 3 Al at 1.92 to 1.93 Å and 1 Ge at 1.96 Å. One Ge lies on a 4-fold site of Al, with 1 C at 1.96 Å and 3 N at 2.06 to 2.67 Å. Those two atoms are 1.96 Å apart. Of the host's other atoms, these have drawn together: N–Al from 3.08 to 2.00 Å.", "largest_force_eV_per_Å": 0.02, "triplet_above_the_closed_shell_at_this_structure_and_k_point_eV": 2.23, "nearest_and_most_shifted_atoms": {"columns": "atom, x, y and z (Å from the defect's middle), Bader charge (e), and initial-state shift (eV; Al 2p, C 1s, Ge 2p and N 1s) from its own site in the perfect crystal, or for one of the defect's own atoms from its reference", "rows": ["C1 -0.806 -0.458 -0.313 -2.56 +0.54", "Ge2 0.807 0.458 0.313 +0.81 -3.39", "Al3 -0.889 -2.289 0.256 +2.38 -1.23", "Al4 -2.433 0.386 0.259 +2.38 -1.24", "Al5 -0.881 -0.501 -2.245 +2.38 -1.20", "N6 0.611 2.329 -0.523 -2.23 -1.17", "N7 2.333 -0.632 -0.541 -2.23 -1.22", "N8 0.551 0.343 2.969 -2.38 -2.20", "Al9 3.704 0.358 0.228 +2.41 -0.79", "Al10 2.154 3.037 0.234 +2.41 -0.80", "Al11 2.155 -0.513 2.783 +2.41 -0.94", "Al12 0.622 2.157 2.804 +2.41 -0.96", "Al13 2.184 -2.325 0.196 +2.41 -0.82", "N14 0.655 0.385 -2.938 -2.42 -0.93", "N15 -0.938 -2.347 2.170 -2.42 -0.87", "N16 -2.513 0.376 2.174 -2.42 -0.88", "N17 2.268 -0.587 4.706 -2.41 -1.22", "N18 0.623 2.285 4.721 -2.41 -1.21", "N19 -1.074 -0.611 4.752 -2.41 -1.32"]}, "references": {"C_N(-1)": "One C lies on a 4-fold site of N, with 4 Al at 1.89 to 1.91 Å.", "Ge_Al(+1)": "One Ge lies on a 4-fold site of Al, with 4 N at 1.87 to 1.88 Å."}, "primitive_cell_Å": ["3.1071 0.0000 0.0000", "-1.5536 2.6908 0.0000", "0.0000 0.0000 4.9789"], "supercell_matrix": [[-4, 0, 0], [1, -2, 2], [2, 5, 0]], "nearest_image_Å": 12.4}, "run_times": ["r²SCAN relaxation in VASP, with core levels and a triplet's single point, 3 runs (160 atoms): 377 to 934 s each on 16 vCPUs (AMD EPYC, Intel Xeon).", "r²SCAN relaxation of the perfect cell in VASP, with core levels (160 atoms): 212 s on 16 vCPUs (AMD EPYC).", "r²SCAN single point in VASP, and its Bader charges in critic2, 4 runs (160 atoms): 374 to 461 s each on 16 vCPUs (AMD EPYC, Intel Xeon).", "r²SCAN single points without a core hole and with each, in VASP, from a semilocal warm-up, 5 runs (160 atoms): 349 to 792 s each on 16 vCPUs (AMD EPYC, Intel Xeon).", "HSE06 single point without a core hole, in VASP, from a semilocal warm-up, 4 runs (160 atoms): 607 to 840 s each on 16 vCPUs (AMD EPYC, Intel Xeon).", "HSE06 single point with a core hole, in VASP, from a semilocal warm-up, 7 runs (160 atoms): 332 to 755 s each on 16 vCPUs (AMD EPYC, Intel Xeon).", "PBEsol single points without a core hole and with each, in VASP, from a semilocal warm-up, 5 runs (160 atoms): 110 to 278 s each on 16 vCPUs (AMD EPYC, Intel Xeon).", "PBEsol single point without a core hole, in VASP, from a semilocal warm-up (160 atoms): 184 s on 16 vCPUs (AMD EPYC)."]}